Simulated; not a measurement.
{"formula": "Si3As4", "space_group": "P-43m", "property": "electronic permittivity and Born charges", "method": {"name": "HSE06 perturbation theory, with the ions held, on the structure from r²SCAN", "program": "dft", "known_error": "In our tests of HSE06 on 19 crystals without moments, the electronic permittivity was typically 2% from the measured one, and at worst 35% too low."}, "notes": ["The indices and the reflectance, at normal incidence, hold well below the gap and above the vibrations, and the polarisability is by Clausius and Mossotti's relation.", "Tensors have x along a and y in the plane of a and b, and a Born tensor is that of the atom at its site's listed position, with a row for each direction of the field.", "The structure's stability wasn't tested in HSE06."], "caution": "Some of these results are doubtful; see the notes after them.", "structure": {"cell": {"a": 5.328}, "sites": [["Si", "3c", 0, 0.5, 0.5], ["As", "4e", 0.224, 0.224, 0.224]], "relaxed_in": "r²SCAN", "starting_structure": "a calculated one from the Materials Project"}, "values": {"electronic_permittivity": 12.7, "refractive_index": 3.57, "principal_refractive_indices": [3.57, 3.57, 3.57], "birefringence": 0.0, "reflectance_below_the_gap": 0.316, "electronic_polarisability_Å3_per_formula_unit": 28.8, "electronic_permittivity_tensor": [[12.7, 0, 0], [0, 12.7, 0], [0, 0, 12.7]], "born_charges_e": [{"site": "Si", "mean": 1.61, "tensor": [[2.18, 0, 0], [0, 1.32, 0], [0, 0, 1.32]]}, {"site": "As", "mean": -1.21, "tensor": [[-1.21, 0.31, 0.31], [0.31, -1.21, 0.31], [0.31, 0.31, -1.21]]}]}, "ground_state": {"method": "r²SCAN", "program": "dft", "energy_above_hull_meV_per_atom": 68, "magnetic_order": "none"}, "notes_on_the_results": {"notes": ["Where the gap without exact exchange is narrow or closed, as it is here, HSE06's electronic permittivity can be far off.", "The remaining notes are on the crystal's structure and ground state.", "At its size, the gap in r²SCAN is typically 20 to 40% too narrow, by our tests, and can be under half the real one."]}, "run_times": {"this_property": ["HSE06 single point (7 atoms, 54 k-points): 10 s on 16 vCPUs (Intel Xeon).", "HSE06 DFPT permittivity and Born charges with their ground state (7 atoms, 54 k-points, 288-point k-mesh for the field's response in a reduced basis, 896-point k-mesh for the sum of the electric susceptibility, 3×3×3 k-mesh for the exact exchange in that response): 6.2 min on 16 vCPUs (AMD EPYC).", "Together these used 1.7 vCPU-hours."]}}